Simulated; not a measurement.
{"formula": "Cs2ThO3", "space_group": "C2/m", "property": "relaxed structure and formation energy", "method": {"name": "r²SCAN", "program": "our DFT code", "known_error": "On oxides and halides in our tests, it missed measured formation enthalpies by 0.07 eV per atom and volumes by 1% on average. Its competing phases and elements may have used any of our builds. Put on one zero, their energies agreed within 0.13 meV per atom in nine of ten, but about one magnetic run in fifty ended in another state."}, "notes": ["A learned potential took the relaxation's first steps, and DFT finished it. No distortion of lower symmetry was looked for, except any that an order of spins or orbitals brings, so the crystal may be unstable against one.", "The values with spin–orbit coupling rest on a further run, with no atom moved. All the others leave it out. In our tests on ThN and ThTe, the coupling raised the formation energy by 0.01 eV per atom in our DFT code, but by 0.06 and 0.03 in VASP.", "The hull is built from a list of measured and predicted phases of these elements, in the same method. Most of those were relaxed by a learned potential and then loosely by DFT, which in a few left the potential's cell as it was.", "In our tests the cohesive energies of Th to Cm missed by up to 1 eV per atom.", "A label such as Cs1 counts that element's sites, in the structure's order.", "The formation energy is relative to bcc Cs, fcc Th and O₂ molecules.", "Thorium has no stable isotope, so this crystal is radioactive.", "The gap in r²SCAN is typically 20 to 30% too narrow, by our tests.", "With spin–orbit coupling a gap in r²SCAN is usually too narrow, so it needn't be nearer the real one than the gap without."], "caution": "Some of these results are doubtful; see the notes after them.", "structure": {"cell": {"a": 6.647, "b": 11.465, "c": 7.401, "beta": 107.72}, "sites": [["Cs", "2a", 0, 0, 0], ["Cs", "2d", 0, 0.5, 0.5], ["Cs", "4g", 0, 0.341, 0], ["Th", "4h", 0, 0.1668, 0.5], ["O", "4i", 0.1503, 0, 0.6767], ["O", "8j", 0.2311, 0.2059, 0.3193]], "relaxed_in": "r²SCAN", "before_relaxation": {"source": "a calculated one from the Alexandria database", "space_group": "C2/m", "cell": {"a": 6.688, "b": 11.548, "c": 7.446, "beta": 107.59}, "sites": [["Cs", "2a", 0, 0, 0], ["Cs", "2d", 0, 0.5, 0.5], ["Cs", "4g", 0, 0.3404, 0], ["Th", "4h", 0, 0.1668, 0.5], ["O", "4i", 0.15, 0, 0.6755], ["O", "8j", 0.2313, 0.206, 0.3202]]}}, "values": {"formation_energy_eV_per_atom": -2.695, "energy_above_hull_meV_per_atom": 0, "cohesive_energy_eV_per_atom": 5.33, "band_gap_eV": 3.45, "gap_is_direct": false, "least_direct_gap_eV": 3.49, "density_g_per_cm3": 6.75, "volume_Å3_per_atom": 22.39, "magnetic_order": "none", "formation_energy_with_spin_orbit_eV_per_atom": -2.697, "band_gap_with_spin_orbit_eV": 3.33, "least_direct_gap_with_spin_orbit_eV": 3.38, "dimensions_of_bonding": 3, "is_polar": false, "nearest_neighbours_Å": {"Th–O": 2.36, "Cs–O": 2.85}, "neighbours": {"Cs1": "6 O (2 at 2.86 and 4 at 3.36 Å, the nearest two 180° apart)", "Cs2": "6 O (2 at 2.99 and 4 at 3.02 Å)", "Cs3": "6 O (2 at 2.85, 2 at 3.33 and 2 at 3.41 Å, the nearest two 114° apart)", "Th": "6 O (2 at 2.36, 2 at 2.37 and 2 at 2.38 Å)", "O1": "2 Th at 2.36 Å (108° apart) and 4 Cs (1 at 2.86, 1 at 2.99 and 2 at 3.33 Å)", "O2": "2 Th at 2.37 and 2.38 Å (108° apart) and 4 Cs at 2.85 to 3.41 Å"}, "shortest_distances_of_other_pairs_Å": {"Cs–Cs": 3.65, "Cs–Th": 3.82, "Th–Th": 3.83}, "lowest_mixture_of_other_formulas": [{"formula": "Cs4ThO4", "space_group": "C2/m", "share_of_atoms": 0.75, "formation_energy_eV_per_atom": -2.187, "structure_is_from": "Alexandria"}, {"formula": "ThO2", "space_group": "Fm-3m", "share_of_atoms": 0.25, "formation_energy_eV_per_atom": -4.194, "structure_is_from": "the Materials Project"}], "energy_above_that_mixture_meV_per_atom": -6}, "measured": ["Measured on Cs2ThO3 (cubic): density 6.349 g/cm³ (theoretical (X-ray) density)."], "notes_on_the_results": {"notes": ["Through its 6 O, Th shares edges with 3 Th. That count leaves out Cs.", "Learned potentials relaxed some other structures of this formula and put them higher, and DFT didn't calculate them, so one may still be lower. The nearest is in space group Cmc2_1, and is estimated to lie about 50 meV per atom higher.", "The relaxed crystal is itself among the listed phases, one from Alexandria.", "No moments survive from a start with parallel spins.", "The band gap is indirect, from a point near k = (0, 0.5, 0) to the zone-boundary point k = (0.5, 0.5, −0.5). The least direct gap lies at the zone-boundary point k = (0.5, 0.5, −0.5). Here k is in the reciprocal axes of the conventional cell."]}, "run_times": {"relaxation_and_ground_state": ["The learned potential PET-MAD, first guess at the structure, which DFT may not use (12 atoms): 9 s on 4 vCPUs (Intel Xeon).", "Our DFT code, r²SCAN single point, 3 runs (12 atoms): from 12 s (3×3×3 k-mesh) to 19 s (180 k-points) on 4 vCPUs (Intel Xeon), summing to 45 s.", "Our DFT code, r²SCAN relaxation (12 atoms, 32 k-points, 5 steps): 14 s on 4 vCPUs (Intel Xeon).", "Our DFT code, r²SCAN single point with band energies (12 atoms, 32 k-points, bands at 85 k-points): 15 s on 16 vCPUs (Intel Xeon).", "Our DFT code, r²SCAN single point with band energies (12 atoms, 32 k-points, bands at 21 k-points): 23 s on 4 vCPUs (Intel Xeon).", "Our DFT code, r²SCAN+SOC single point with band energies, 2 runs (12 atoms, 3×3×3 k-mesh): 10 s (with a search for the band edges over many further k-points) and 15 s (bands at 11 k-points) on 16 vCPUs (Intel Xeon).", "Together these used 17 vCPU-minutes."]}}